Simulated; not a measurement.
{"material": "amorphous Si₈₂Al₁₀P₈ oxide", "family": "silicate glasses and oxynitrides", "design": {"base": "Si", "second": "Al", "second_percent": 10, "third": "P", "third_percent": 8, "fourth": null, "fourth_percent": 0, "nitrogen": 0}, "nominal_atomic_percent": {"Al": 3.34, "O": 66.56, "P": 2.68, "Si": 27.42}, "method": "One cell of this glass, which learned potentials quenched from the melt and DFT then relaxed. One cell's values scatter about the glass's. Springs kept the hot anions from pairing. So fast a quench leaves more disorder than a real glass has, and the composition may really crystallise or unmix. VASP then calculated the cells in r²SCAN+rVV10 at one k-point, without spin. A cell counts as relaxed if no force is over 0.15 eV/Å. A learned potential proposes how the ions follow a strain or a field, and directions in which it slides are pinned. That can leave one cell's modulus a fifth too high. The moduli are Voigt's averages, an upper bound. Neighbours are counted within 1.32 times the cation's usual distance to its three nearest anions, and their means are over the cations. The mean bond length averages each kind of bond's median. The formation energy is from the elements' crystals and molecules, whose runs had their own cutoff and k-meshes, with no correction. The electrons' responses are plain r²SCAN's. The spectrum is of independent electrons on a finer mesh, with the empty bands raised by HSE06's shift. Tauc's line is fitted where α is 30,000 to 200,000 per cm, and no gap is given where it ends well below the cells' lowest transitions. The index is at 633 nm, from ε∞ in a finite field, with that spectrum's dispersion.", "check_against_measurements": {"summary": "Against measurements on dense films and bulk glasses of oxides and oxynitrides, this method's mean error, and its root-mean-square error in a change, were: density 1% low and 5% (45 cases); Young's modulus 18% low and 21% (29 cases); index 1% high and 3% (34 cases); dielectric constant κ 3% low and 37% (76 cases); Tauc gap 13% low and 23% (31 cases, and 1 with no value). Over amorphous materials of all sorts, they were 1% high and 2% for 50 bond lengths, and 1% high and 13% for 53 coordination numbers. No formation energy or thermal conductivity was compared.", "properties": {"density": {"bar": "met", "least_change_taken_as_resolved": "12%"}, "Young's modulus": {"bar": "missed, with an error in a change of 21% (23% among films), against a bar of 11% and 64% for predicting no change", "least_change_taken_as_resolved": "26%"}, "refractive index": {"bar": "missed, with an error in a change of 4.1% among films, against a bar of 3.5% and 19% for predicting no change", "least_change_taken_as_resolved": "7%"}, "dielectric constant κ": {"bar": "missed, with an error in a change of 37% (45% among films), against a bar of 15% and 90% for predicting no change", "least_change_taken_as_resolved": "45%"}, "Tauc gap": {"bar": "missed, with an error in a change of 23%, against a bar of 9% and 39% for predicting no change", "least_change_taken_as_resolved": "26%"}, "mean bond length": {"bar": "missed, with an error in a change of 2.7% among films, against a bar of 2% and 22% for predicting no change", "least_change_taken_as_resolved": "4%"}, "mean coordination number": {"bar": "missed, with an error in a change of 13% (15% among films), against a bar of 10% and 69% for predicting no change", "least_change_taken_as_resolved": "17%"}}}, "atoms_in_the_cell": {"Al": 3, "O": 66, "P": 3, "Si": 27}, "density_g_per_cm3": 2.341, "youngs_modulus_gpa": 76.897, "mean_coordination": 4.0, "mean_bond_length_angstrom": 1.622, "formation_energy_ev_per_atom": -2.899, "static_dielectric_constant": 4.158, "refractive_index": 1.488, "tauc_gap_ev": 7.501, "bulk_modulus_gpa": 45.659, "shear_modulus_gpa": 31.533, "electronic_dielectric_constant": 2.192, "hse06_gap_between_levels_at_gamma_ev": 6.07, "failures": [], "structure_from_the_learned_potential": {"cubic_cell_side_angstrom": 11.206, "positions_angstrom": {"Al": [[8.497, 3.566, 2.424], [4.572, 2.494, 3.451], [0.99, 9.986, 7.133]], "O": [[5.995, 2.002, 4.312], [0.742, 8.329, 6.623], [2.572, 5.395, 3.251], [3.358, 3.262, 4.46], [8.493, 8.594, 0.895], [0.292, 8.697, 4.072], [5.398, 2.389, 11.074], [10.062, 10.972, 3.7], [11.128, 7.062, 8.704], [5.277, 0.288, 9.455], [10.315, 3.526, 6.762], [1.57, 8.036, 1.832], [2.606, 2.923, 9.342], [5.721, 5.024, 0.284], [10.148, 3.947, 2.054], [2.488, 6.84, 8.179], [1.508, 3.165, 2.457], [3.061, 7.848, 3.771], [5.162, 11.189, 6.902], [4.342, 6.246, 9.786], [3.697, 2.027, 7.261], [3.792, 4.525, 7.784], [2.119, 10.282, 3.248], [0.608, 0.242, 10.675], [1.906, 7.578, 10.561], [3.739, 6.734, 1.242], [5.881, 9.14, 8.384], [3.695, 1.223, 2.629], [5.103, 3.575, 2.227], [6.521, 8.886, 5.877], [7.441, 7.127, 7.598], [2.533, 10.775, 7.362], [5.207, 6.154, 3.562], [8.269, 2.29, 5.697], [7.528, 0.019, 8.048], [7.55, 3.313, 1.026], [8.304, 2.57, 8.287], [7.472, 6.67, 2.38], [4.914, 6.97, 7.222], [9.694, 6.73, 6.423], [9.9, 0.779, 9.093], [9.666, 9.969, 10.461], [10.757, 1.488, 1.809], [7.568, 1.078, 10.396], [7.384, 6.501, 5.06], [1.634, 3.328, 7.121], [7.466, 11.142, 4.876], [7.998, 4.688, 6.836], [3.099, 4.459, 0.173], [10.809, 9.505, 1.483], [0.107, 10.0, 8.639], [1.239, 5.128, 9.724], [5.948, 8.524, 1.307], [7.476, 9.077, 3.361], [0.144, 10.764, 5.853], [0.791, 3.955, 4.729], [0.704, 3.15, 0.083], [8.786, 11.008, 1.388], [7.522, 4.417, 3.584], [0.745, 5.687, 6.623], [3.511, 0.351, 5.038], [5.703, 11.09, 0.752], [3.628, 9.31, 0.593], [8.477, 1.782, 3.167], [9.18, 9.206, 5.331], [4.667, 10.082, 2.967]], "P": [[10.83, 10.895, 9.76], [2.952, 3.206, 7.861], [9.549, 9.74, 0.808]], "Si": [[3.698, 6.504, 3.116], [0.148, 2.978, 1.618], [1.695, 8.732, 3.293], [1.346, 6.688, 9.334], [3.644, 0.423, 6.627], [7.456, 1.502, 4.559], [10.58, 9.883, 4.777], [5.979, 10.752, 8.204], [1.87, 3.878, 10.505], [9.59, 0.682, 2.519], [6.862, 5.865, 3.656], [6.174, 8.046, 7.234], [8.721, 3.255, 6.887], [0.489, 4.16, 6.276], [5.98, 3.518, 0.906], [4.26, 5.572, 0.049], [2.652, 8.04, 0.683], [7.361, 8.223, 2.016], [8.32, 1.107, 8.968], [4.978, 9.814, 1.403], [8.17, 6.24, 6.458], [5.986, 0.928, 10.762], [7.655, 9.549, 4.898], [2.094, 3.91, 3.75], [3.935, 6.169, 8.212], [11.15, 7.04, 7.05], [3.487, 11.115, 3.476]]}}, "structure_relaxed_by_dft": {"cubic_cell_side_angstrom": 11.214, "positions_angstrom": {"Al": [[8.5, 3.556, 2.427], [4.567, 2.497, 3.445], [0.99, 9.995, 7.149]], "O": [[5.993, 1.984, 4.281], [0.749, 8.339, 6.633], [2.583, 5.4, 3.244], [3.363, 3.266, 4.461], [8.489, 8.611, 0.893], [0.29, 8.698, 4.087], [5.395, 2.392, 11.082], [10.069, 10.964, 3.705], [11.135, 7.075, 8.714], [5.285, 0.284, 9.465], [10.322, 3.513, 6.746], [1.575, 8.05, 1.839], [2.613, 2.928, 9.346], [5.727, 5.034, 0.291], [10.149, 3.934, 2.055], [2.495, 6.864, 8.183], [1.511, 3.176, 2.457], [3.063, 7.853, 3.777], [5.164, 11.201, 6.909], [4.344, 6.244, 9.786], [3.7, 2.039, 7.266], [3.777, 4.53, 7.778], [2.115, 10.289, 3.265], [0.588, 0.241, 10.708], [1.912, 7.579, 10.575], [3.741, 6.748, 1.24], [5.881, 9.143, 8.383], [3.681, 1.231, 2.624], [5.089, 3.586, 2.224], [6.519, 8.887, 5.869], [7.456, 7.14, 7.594], [2.529, 10.795, 7.359], [5.217, 6.163, 3.556], [8.255, 2.3, 5.692], [7.534, 0.009, 8.058], [7.543, 3.297, 1.038], [8.321, 2.563, 8.283], [7.484, 6.674, 2.379], [4.925, 6.962, 7.218], [9.709, 6.735, 6.417], [9.905, 0.759, 9.103], [9.678, 9.968, 10.474], [10.786, 1.481, 1.833], [7.575, 1.081, 10.403], [7.395, 6.505, 5.055], [1.629, 3.321, 7.133], [7.474, 11.151, 4.882], [8.012, 4.695, 6.837], [3.104, 4.471, 0.175], [10.808, 9.488, 1.491], [0.125, 10.013, 8.663], [1.263, 5.133, 9.714], [5.945, 8.532, 1.315], [7.484, 9.092, 3.356], [0.127, 10.769, 5.874], [0.804, 3.975, 4.734], [0.703, 3.159, 0.083], [8.808, 11.015, 1.388], [7.526, 4.412, 3.58], [0.746, 5.685, 6.651], [3.518, 0.366, 5.04], [5.722, 11.101, 0.762], [3.626, 9.33, 0.599], [8.488, 1.775, 3.173], [9.178, 9.208, 5.342], [4.663, 10.098, 2.973]], "P": [[10.837, 10.897, 9.778], [2.948, 3.211, 7.866], [9.555, 9.74, 0.811]], "Si": [[3.708, 6.513, 3.114], [0.153, 2.977, 1.62], [1.695, 8.737, 3.305], [1.35, 6.699, 9.337], [3.647, 0.434, 6.631], [7.456, 1.499, 4.553], [10.582, 9.88, 4.793], [5.98, 10.756, 8.209], [1.877, 3.883, 10.514], [9.609, 0.677, 2.529], [6.87, 5.864, 3.654], [6.178, 8.047, 7.231], [8.726, 3.258, 6.883], [0.491, 4.161, 6.283], [5.975, 3.524, 0.908], [4.266, 5.585, 0.048], [2.654, 8.055, 0.685], [7.362, 8.227, 2.016], [8.328, 1.103, 8.973], [4.98, 9.829, 1.409], [8.184, 6.248, 6.455], [5.99, 0.931, 10.772], [7.655, 9.555, 4.897], [2.1, 3.919, 3.75], [3.935, 6.175, 8.21], [11.159, 7.048, 7.056], [3.48, 11.133, 3.479]]}}, "run_times": ["melt and quench on the learned potential PET-MAD-S 1.6 (with VASP's single points, to correct its pressure), 6 runs (99 to 101 atoms): 7,582 to 8,027 s each on 4 vCPUs (AMD EPYC).", "r²SCAN+rVV10 relaxation in VASP, 6 runs (99 to 101 atoms): 209 to 518 s each on 16 vCPUs (AMD EPYC, Intel Xeon).", "r²SCAN response to a field in VASP, 4 runs (99 to 101 atoms): 1,546 to 1,882 s each on 16 vCPUs (AMD EPYC).", "r²SCAN+rVV10 force constants in VASP, 4 runs (99 to 101 atoms): 527 to 817 s each on 16 vCPUs (AMD EPYC).", "r²SCAN+rVV10 elastic constants in VASP, 6 runs (99 to 101 atoms): 766 to 1,315 s each on 16 vCPUs (AMD EPYC, Intel Xeon).", "HSE06 levels in VASP, 4 runs (99 to 101 atoms): 120 to 221 s each on 16 vCPUs (AMD EPYC, Intel Xeon).", "r²SCAN optical spectrum in VASP, 4 runs (99 to 101 atoms): 408 to 676 s each on 16 vCPUs (AMD EPYC, Intel Xeon).", "r²SCAN response to a field in VASP (again, by damped steps, as the Born charges had missed their sum rule), 2 runs (99 to 101 atoms): 2,178 to 2,382 s each on 16 vCPUs (AMD EPYC)."]}